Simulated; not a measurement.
{"title": "Na dissolved in Mo₃Al", "series": ["Guests in Mo₃Al, on the Al site", "Guests in Mo₃Al, on the Mo site", "Na in intermetallic compounds, on a host atom's site"], "method": "Plane-wave PAW DFT in our DFT code, in a neutral periodic cell of the ideal crystal, of fixed size, at 0 K, with no zero-point energy or spin–orbit coupling. The learned potential PET-MAD-S 1.6 proposed starting structures, and gives none of the values. r²SCAN relaxed them with quicker settings: a 2×2×2 k-mesh, a smearing of 0.2 eV, coarser grids, larger cores for a host's late metals, and plane waves that fade out around 390 eV. r²SCAN's energies are single points at those structures, on a 5×5×5 mesh (interpolated from a coarser one) with that cutoff at 450 eV and a search for lower electronic and magnetic states, and are extrapolated from a smearing of 0.1 eV to none. PBEsol, RPBE and optB86b-vdW gave single points on the coarse mesh, with spin only where r²SCAN has moments and with those structures stretched to each one's own lattice, and take r²SCAN's correction for the mesh.", "definitions": "A solution energy is that of putting one guest atom in the crystal, and is positive where that costs energy. The guest comes from body-centred cubic Na. A removed host atom goes to a reservoir at either of two limits. Each is where the host meets that pure element (body-centred cubic Mo; face-centred cubic Al) or, if that comes first, where the other element's vacancies cost nothing. Each method has its own limits, which are named as in r²SCAN. These are outer bounds, which ignore antisites, the host's other compounds and any that the guest would form. A relaxation volume is by how much the defect would swell a free crystal, from the cell's pressure. The strain energy is roughly what that swelling would take off the solution energy, and hasn't been taken off. A route's highest saddle includes the making of any vacancy, and so is its activation energy in equilibrium, along its easiest direction. Routes and sites that aren't listed aren't compared, and may be lower.", "known_errors": "These solution energies haven't been checked against measurements. In compounds, activation energies were on average 51% off the measured ones, and 9 of 10 were too high. That misses our mark for the values. In tests, a final mesh 1.6 times as dense moved 9 solution energies by 0.03 eV on average (0.9% of their size, and 0.06 eV at most). Cells of twice the size moved 15 solution energies by 0.05 eV on average (1.4% of their size, and 0.19 eV at most). VASP in our DFT code's place moved 9 solution energies by 0.01 eV on average (0.3% of their size, and 0.03 eV at most).", "doubts": ["Some of these results are doubtful; see the notes after them."], "host": {"name": "Mo₃Al", "structure": "Cr₃Si type (A15)", "space_group": "Pm-3n (223)", "r²SCAN lattice constants, Å": [4.947, 4.947, 4.947], "r²SCAN bulk modulus, GPa": 235, "supercell": "128 sites, at least 13.99 Å from their images", "formation energy, eV per atom": {"r²SCAN": -0.26, "PBEsol": -0.24, "RPBE": -0.23, "optB86b-vdW": -0.23}, "r²SCAN mean Bader charges, e": {"Mo": -0.39, "Al": 1.18}, "r²SCAN chemical potentials, in eV from the pure elements'": {"Mo-rich": {"Mo": 0.0, "Al": -1.03}, "Al-rich": {"Mo": -0.34, "Al": 0.0}}}, "sites": {"on the Mo site": {"solution energy, eV": {"against pure Mo": {"r²SCAN": 3.89, "PBEsol": 3.92, "RPBE": 3.83, "optB86b-vdW": 3.74}, "Mo-rich": {"r²SCAN": 3.89, "PBEsol": 3.92, "RPBE": 3.83, "optB86b-vdW": 3.74}, "Al-rich": {"r²SCAN": 3.54, "PBEsol": 3.6, "RPBE": 3.52, "optB86b-vdW": 3.43}}, "agreement": "r²SCAN, PBEsol, RPBE and optB86b-vdW put its value against pure Mo from 3.74 to 3.92 eV, a spread of 5% of r²SCAN's value.", "in r²SCAN": {"guest's nearest atoms' distances, Å": {"Mo": [2.55, 2.55, 3.08, 3.08, 3.08, 3.08, 3.08, 3.08, 3.08, 3.08], "Al": [2.76, 2.76, 2.77, 2.77]}, "guest's Bader charge, e": 0.72, "guest's Bader volume, Å³": 6.5, "guest's moment, μB": 0.0, "relaxation volume, Å³": 4.3, "those distances in the perfect crystal, Å": {"Mo": [2.47, 2.47, 3.03, 3.03, 3.03, 3.03, 3.03, 3.03, 3.03, 3.03], "Al": [2.77, 2.77, 2.77, 2.77]}, "guest's distance from the site, Å": 0.0, "largest move of a host atom, Å": 0.08, "strain energy of the fixed cell, eV": 0.01, "atoms around the guest (x y z from it, Å)": "Mo 2.55 0.00 0.00; Mo -2.55 0.00 0.00; Al 1.23 2.47 0.00; Al -1.23 0.00 -2.47; Al 1.23 -2.48 0.00; Al -1.23 0.00 2.48; Mo 1.28 1.24 -2.51; Mo -1.28 2.51 -1.24; Mo -1.28 2.51 1.24; Mo 1.28 -1.24 2.51; Mo -1.28 -2.51 1.24; Mo 1.28 -1.24 -2.51; Mo 1.28 1.24 2.51; Mo -1.28 -2.51 -1.24"}}, "on the Al site": {"solution energy, eV": {"against pure Al": {"r²SCAN": 4.67, "PBEsol": 4.61, "RPBE": 4.59, "optB86b-vdW": 4.43}, "Mo-rich": {"r²SCAN": 3.64, "PBEsol": 3.65, "RPBE": 3.67, "optB86b-vdW": 3.52}, "Al-rich": {"r²SCAN": 4.67, "PBEsol": 4.61, "RPBE": 4.59, "optB86b-vdW": 4.43}}, "agreement": "r²SCAN, PBEsol, RPBE and optB86b-vdW put its value against pure Al from 4.43 to 4.67 eV, a spread of 5% of r²SCAN's value.", "in r²SCAN": {"guest's nearest atoms' distances, Å": {"Mo": [2.79, 2.79, 2.79, 2.79, 2.79, 2.79, 2.79, 2.79, 2.79, 2.79, 2.8, 2.8]}, "guest's Bader charge, e": 0.69, "guest's Bader volume, Å³": 6.2, "guest's moment, μB": 0.0, "relaxation volume, Å³": 2.8, "those distances in the perfect crystal, Å": {"Mo": [2.77, 2.77, 2.77, 2.77, 2.77, 2.77, 2.77, 2.77, 2.77, 2.77, 2.77, 2.77]}, "guest's distance from the site, Å": 0.0, "largest move of a host atom, Å": 0.03, "strain energy of the fixed cell, eV": 0.0, "atoms around the guest (x y z from it, Å)": "Mo -1.24 0.00 2.51; Mo 2.51 -1.24 0.00; Mo 0.00 -2.51 1.24; Mo -2.51 1.24 0.00; Mo 0.00 2.51 -1.24; Mo 1.24 0.00 -2.51; Mo 2.51 1.24 0.00; Mo 0.00 2.51 1.24; Mo 1.24 0.00 2.51; Mo -1.24 0.00 -2.51; Mo 0.00 -2.51 -1.24; Mo -2.51 -1.24 0.00"}}}, "compared": {"Mo-rich": {"lowest of these sites": {"r²SCAN": "Al site", "PBEsol": "Al site", "RPBE": "Al site", "optB86b-vdW": "Al site"}, "each route's highest saddle over the guest on its lowest site, eV": {"by Mo vacancies": {"r²SCAN": 6.12, "PBEsol": 6.12, "RPBE": 5.52, "optB86b-vdW": 5.82}}}, "Al-rich": {"lowest of these sites": {"r²SCAN": "Mo site", "PBEsol": "Mo site", "RPBE": "Mo site", "optB86b-vdW": "Mo site"}, "each route's highest saddle over the guest on its lowest site, eV": {"by Mo vacancies": {"r²SCAN": 5.54, "PBEsol": 5.54, "RPBE": 5.05, "optB86b-vdW": 5.3}}}}, "notes_on_the_results": {"doubts": ["The route by Mo vacancies has doubts, which its own record lists."]}, "run_times": ["r²SCAN relaxation of the perfect supercell, in our DFT code (128 atoms): 73 s on 16 vCPUs (AMD EPYC).", "r²SCAN single points at the full cutoff, on the fine mesh with a search for lower electronic states, and on the coarse mesh, in our DFT code, 3 runs (128 atoms): 38 to 43 s each on one H100.", "single points in PBEsol, RPBE, optB86b-vdW, in our DFT code, 3 runs (128 atoms): 11 to 12 s each on one H100.", "relaxations of a reference crystal or molecule in each functional, in our DFT code, 8 runs (1 to 8 atoms): 5 to 21 s each on 8 vCPUs (AMD EPYC).", "a search for single sites' forms with the learned potential PET-MAD-S 1.6, which only proposes structures, 2 runs (128 atoms): 106 to 116 s each on 4 vCPUs (Intel Xeon).", "r²SCAN relaxations of one site, in our DFT code, 2 runs (128 atoms): 140 to 189 s each on 8 vCPUs (AMD EPYC 9755, Intel Xeon 6975P-C)."]}